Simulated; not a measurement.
{"formula": "SrP3", "space_group": "C2/m", "property": "lattice thermal conductivity", "of": {"temperature_K": 600}, "method": {"name": "the phonons' Boltzmann equation with three-phonon, four-phonon and isotope scattering, and wave-like tunnelling between branches, on forces from r²SCAN", "program": "The DFT code, phono3py 4.13 and FourPhonon 1.3, with our own scripts for the force constants", "known_error": "In our test of r²SCAN near 300 K on 44 crystals that are bonded in three dimensions, it lay typically 13% above single crystals' measured values and 50% above polycrystals', and one in ten was off by a factor of 2."}, "notes": ["The conductivity is a mean over directions, for the perfect lattice as it is at 0 K, whether or not that survives to this temperature.", "The force constants were fitted to the forces in 86 randomly displaced supercells, with Born charges found by perturbation theory with r²SCAN.", "The strongest bonds set the cubic forces' share, which says little of a loosely held atom.", "The carriers' medians are weighted by the heat that each mode carries, and that of the free path needn't be the product of the other two. These medians follow whichever modes still carry the heat, so more scattering can raise them.", "Branches are counted from the lowest at each wavevector.", "The phonons' mesh has 490 wavevectors, and a listed mode's share of the heat is that of all its equivalent wavevectors together. The modes nearest Γ also stand for the longer waves that the mesh misses, so their shares, and those of the lowest frequencies, depend on the mesh. The four-phonon rates are sampled at random, so the lifetime and share of a mode that is scattered mostly that way can be far off.", "Tunnelling between branches is in the conductivity, and is left out of the shares of the heat and of the medians.", "The grains' walls are taken to scatter every phonon. The values by axis within one grain have the bulk crystal's tunnelling.", "An element's sites are numbered in the order in which the structure lists them.", "Wavevectors q are in the reciprocal axes of the conventional cell."], "values": {"conductivity_W_per_m_K": 1.4, "conductivity_by_axis_W_per_m_K": {"a": 1.2, "b": 1.4, "c": 1.5}, "principal_conductivities_W_per_m_K": [1.2, 1.4, 1.6], "isotopically_pure_conductivity_W_per_m_K": 1.4, "conductivity_in_100_nm_grains_W_per_m_K": 1.1, "conductivity_by_axis_within_one_100_nm_grain_W_per_m_K": {"a": 0.99, "b": 1.2, "c": 1.2}, "frequency_below_which_heat_is_carried_in_100_nm_grains_cm-1": {"50%": 54, "90%": 123}, "percent_of_heat_by_the_lowest_three_branches_in_100_nm_grains": 70, "lattice_thermal_diffusivity_mm2_per_s": 0.79, "isochoric_heat_capacity_MJ_per_m3_K": 1.78, "heat_carriers": {"median_free_path_nm": 16, "median_speed_km_per_s": 2.9, "median_lifetime_ps": 4.9, "percent_of_heat_capacity_that_carries_half_the_heat": 0.64}, "frequency_below_which_heat_is_carried_cm-1": {"50%": 47, "90%": 112}, "percent_of_heat_by_frequency_cm-1": {"0 to 20": 7, "20 to 40": 33, "40 to 60": 25, "60 to 80": 16, "80 to 100": 6, "100 to 120": 5, "120 to 140": 2, "140 to 160": 2, "over 160": 4}, "percent_of_heat_by_branch": {"1": 23, "2": 29, "3": 24, "4": 4, "5": 2, "6": 1, "7 to 48": 17}, "modes_that_carry_the_most_heat": [{"branch": 3, "at": "q = (0, 1/7, 0)", "equivalent_wavevectors": 2, "frequency_cm-1": 36, "speed_km_per_s": 5.4, "lifetime_ps": 17, "percent_of_heat": 4.0}, {"branch": 3, "at": "q = (0, 0, 1/7)", "equivalent_wavevectors": 2, "frequency_cm-1": 31, "speed_km_per_s": 5.4, "lifetime_ps": 18, "percent_of_heat": 3.6}, {"branch": 2, "at": "q = (0, 1/7, 1/7)", "equivalent_wavevectors": 4, "frequency_cm-1": 28, "speed_km_per_s": 3.1, "lifetime_ps": 22, "percent_of_heat": 2.7}, {"branch": 3, "at": "q = (1/5, 0, −1/7)", "equivalent_wavevectors": 2, "frequency_cm-1": 34, "speed_km_per_s": 4.6, "lifetime_ps": 16, "percent_of_heat": 2.4}, {"branch": 1, "at": "q = (1/5, 0, 0)", "equivalent_wavevectors": 2, "frequency_cm-1": 15, "speed_km_per_s": 2.6, "lifetime_ps": 48, "percent_of_heat": 2.3}, {"branch": 3, "at": "q = (1/5, 1/7, 0)", "equivalent_wavevectors": 4, "frequency_cm-1": 47, "speed_km_per_s": 5.2, "lifetime_ps": 6.4, "percent_of_heat": 2.3}, {"branch": 3, "at": "q = (1/5, 0, 0)", "equivalent_wavevectors": 2, "frequency_cm-1": 32, "speed_km_per_s": 5.3, "lifetime_ps": 11, "percent_of_heat": 2.2}, {"branch": 2, "at": "q = (1/5, 1/7, 0)", "equivalent_wavevectors": 4, "frequency_cm-1": 30, "speed_km_per_s": 3.2, "lifetime_ps": 15, "percent_of_heat": 2.0}], "heat_capacity_weighted_anharmonic_linewidth_percent_of_frequency": 3.3, "cubic_forces_at_classical_thermal_displacements_percent_of_harmonic": 26, "four_phonon_percent_of_heat_carrying_phonons_scattering": 16, "tunnelling_percent_of_conductivity": 15}, "structure": {"cell": {"a": 11.533, "b": 7.442, "c": 8.612, "beta": 103.82}, "sites": [["Sr", "4i", 0.0423, 0, 0.2401], ["Sr", "4i", 0.2933, 0, 0.7234], ["P", "4i", 0.3275, 0, 0.3396], ["P", "4i", 0.4154, 0, 0.1338], ["P", "8j", 0.0976, 0.263, 0.5235], ["P", "8j", 0.1513, 0.2476, 0.987]], "relaxed_in": "r²SCAN", "starting_structure": "a calculated one from the Materials Project"}, "ground_state": {"method": "r²SCAN", "program": "dft", "energy_above_hull_meV_per_atom": 0, "magnetic_order": "none"}, "notes_on_the_results": {"notes": ["The direction of the lowest principal value lies 23° from a.", "The conductivity would be 18% higher without four-phonon scattering, and unchanged in the relaxation-time approximation.", "Our own correction for the longest sound waves, which phono3py's mesh samples poorly, gives 13% of the conductivity.", "Tunnelling isn't calculated again for the mean values without four-phonon scattering, with one isotope of each element and in grains, but is held at 0.22 W/(m K).", "By the fitted force constants, the lowest optical mode at Γ is 68 cm⁻¹, with 57% of its kinetic energy on Sr (46% on Sr2 and 11% on Sr1) and 43% on P (34% on P3); and the lowest mode of the waves that double the cell, at q = (0, 0, 1/2), is 46 cm⁻¹, with 62% of its kinetic energy on Sr (38% on Sr2 and 24% on Sr1) and 38% on P (23% on P3 and 10% on P4).", "A separate calculation of its harmonic spectrum, by frozen waves, found no imaginary mode at its own wavevectors.", "The remaining notes are on the crystal's structure and ground state.", "At its size, the gap in r²SCAN is typically 20 to 40% too narrow, by our tests, and can be under half the real one."]}, "run_times": {"this_property": ["Drawing of randomly displaced supercells: 3 s on 4 vCPUs (AMD EPYC).", "r²SCAN single point, 90 runs: from 8 s (48 atoms, 6 k-points) to 32 s (80 atoms, 2×2×2 k-mesh) on 16 vCPUs (AMD EPYC), summing to 24 min.", "r²SCAN DFPT permittivity and Born charges with their ground state (16 atoms, 128 k-points, further k-points of its own for the field's response): 4.1 min on 16 vCPUs (AMD EPYC).", "phono3py and FourPhonon, phonon Boltzmann transport with three-phonon scattering and randomly sampled four-phonon processes, after a fit of force constants to given forces (16 atoms, 490 three-phonon q-points): 6.8 min on 16 vCPUs (AMD EPYC).", "Together these used 9.3 vCPU-hours."]}}